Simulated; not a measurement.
{"formula": "Mo5Mn5Si6", "space_group": "Amm2", "property": "magnetic moments under pressure", "method": {"name": "r²SCAN, from cells of slightly less and more volume with the shape and atoms relaxed, at 0 K", "program": "dft", "known_error": "In our tests of r²SCAN on three strongly magnetic metals, the net moment's fall with pressure was within 12% of the measured one in two of them, but three times too small in YFe₂, and in 29 crystals whose d ln m/d ln V was 1 or more, another meta-GGA found no magnetic order in half, and typically differed by a factor of two in the rest."}, "notes": ["The remaining notes are on the crystal's structure and ground state.", "r²SCAN can give a metal moments that are too large, or that the real one lacks, and can choose the wrong order."], "structure": {"cell": {"a": 4.862, "b": 12.297, "c": 7.055}, "sites": [["Mo", "2a", 0, 0, 0], ["Mo", "4d", 0, 0.1219, 0.3712], ["Mo", "4e", 0.5, 0.1202, 0.1256], ["Mn", "2b", 0.5, 0, 0.4747], ["Mn", "8f", 0.2501, 0.1671, 0.7485], ["Si", "2a", 0, 0, 0.6483], ["Si", "2b", 0.5, 0, 0.8372], ["Si", "4d", 0, 0.2018, 0.046], ["Si", "4e", 0.5, 0.2001, 0.4513]], "relaxed_in": "r²SCAN", "starting_structure": "a guess, made by putting other elements into another crystal's structure, and relaxing or resizing it with learned potentials"}, "values": {"log_moment_slope_with_log_volume": 1.68, "hydrostatic_bulk_modulus_GPa": 184}, "ground_state": {"method": "r²SCAN", "program": "dft", "energy_above_hull_meV_per_atom": 3, "magnetic_order": "ferromagnetic"}, "notes_on_the_results": {"notes": ["With 2% less and more volume (steps of 0.02 in ln V), and the shape and atoms relaxed, in the same magnetic order, the pressure changes by +3.82 and −3.54 GPa, which is a bulk modulus of 184 GPa. Each 1% of volume changes a by 0.36%, b by 0.37% and c by 0.28%.", "The integral of the spin density's size, which is 1.02 μB per atom, changes by −3.45% when squeezed and by +3.27% when stretched, so d ln m/d ln V is 1.68. The net moment changes by −0.378 and +0.298 μB per formula unit."]}, "run_times": {"this_property": ["r²SCAN relaxation in a fixed cell, 6 runs (16 atoms, 420 k-points, spin-polarised): from 39 s (3 steps) to 1.8 min (4 steps) on 16 vCPUs, summing to 7.0 min."]}}